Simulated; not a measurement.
{"formula": "Rh(NH3)3Cl3", "space_group": "P2_1/m", "property": "band gap under pressure", "method": {"name": "r²SCAN+rVV10, from cells of slightly less and more volume with the shape and atoms relaxed, at 0 K", "program": "dft", "known_error": "In our tests of r²SCAN on nine mostly stiff crystals without moments, the gap's dE/d ln V was on average 1.0 eV from the measured one and its dE/dP 7 meV per GPa, though a soft crystal's error per GPa can be many times that."}, "notes": ["Its molecules, chains or layers are only weakly bound to one another, so the modulus, and any slope per GPa, is rough.", "The remaining notes are on the crystal's structure and ground state.", "In a crystal of molecules, the gap in r²SCAN+rVV10 was typically 35 to 45% narrower than by G₀W₀ in our tests."], "caution": "Some of these results are doubtful; see the notes after them.", "structure": {"cell": {"a": 5.397, "b": 9.775, "c": 6.46, "beta": 94.13}, "sites": [["Rh", "2e", 0.0099, 0.25, 0.2855], ["N", "2e", 0.1949, 0.25, 0.0195], ["N", "4f", 0.245, 0.0995, 0.4043], ["H", "2e", 0.066, 0.25, 0.8953], ["H", "4f", 0.2155, 0.0111, 0.3217], ["H", "4f", 0.2188, 0.0765, 0.5557], ["H", "4f", 0.305, 0.1658, 0.009], ["H", "4f", 0.4279, 0.1245, 0.396], ["Cl", "2e", 0.7979, 0.25, 0.5971], ["Cl", "4f", 0.2549, 0.5764, 0.8596]], "relaxed_in": "r²SCAN+rVV10", "starting_structure": "a measured one from the Crystallography Open Database"}, "values": {"gap_slope_with_pressure_meV_per_GPa": -29.8, "gap_slope_with_log_volume_eV": 0.49, "least_direct_gap_slope_with_log_volume_eV": 0.23, "hydrostatic_bulk_modulus_GPa": 16.5}, "ground_state": {"method": "r²SCAN+rVV10", "program": "dft", "energy_above_hull_meV_per_atom": 0, "band_gap_eV": 2.94, "magnetic_order": "none"}, "notes_on_the_results": {"notes": ["With 2% less and more volume (steps of 0.02 in ln V), and the shape and atoms relaxed, the pressure changes by +0.35 and −0.31 GPa, which is a bulk modulus of 16.5 GPa. Each 1% of volume changes a by 0.20%, b by 0.04% and c by 0.79%, and the angles too.", "The r²SCAN+rVV10 gap changes by −9 meV when squeezed and by +11 meV when stretched, so dE/d ln V is 0.49 eV and dE/dP is −29.8 meV per GPa.", "The least direct gap changes by −4 meV when squeezed and by +6 meV when stretched, so its dE/d ln V is 0.23 eV and its dE/dP is −14.2 meV per GPa.", "Its elastic constants didn't settle whether the structure is mechanically stable, and these results are for it with its symmetry kept.", "A slope of under 1 eV in the volume is within the method's error, so even its sign is unsure.", "The remaining notes are on the crystal's structure and ground state.", "Its volume ends 5% smaller than in the measured structure from which it began. The calculation leaves out thermal and zero-point expansion."]}, "run_times": {"this_property": ["r²SCAN+rVV10 relaxation in a fixed cell, 9 runs (32 atoms, 120 k-points): from 14 s (1 step) to 50 s (5 steps) on 16 vCPUs (Intel Xeon), summing to 4.5 min.", "r²SCAN+rVV10 single point with band energies, 3 runs (32 atoms, 36 k-points, bands at 51 k-points): 5 to 12 s each on 16 vCPUs, summing to 22 s.", "Together these used 77 vCPU-minutes."]}}